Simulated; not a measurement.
{"formula": "TmRh2Ge2", "space_group": "I4/mmm", "property": "orbital make-up of the electronic states", "method": {"name": "r²SCAN, with Löwdin's projections of the states", "program": "our DFT code", "known_error": "In our tests on 61 crystals, our DFT code and VASP agreed within 0.05 eV on a centre and 1 point on a share nine times in ten, but another choice of orbitals often changes a share by 10 to 60% of itself, and typically moves a centre by 0.1 eV, or by 0.3 for an early metal's d and 0.7 for a metal's p."}, "notes": ["Our DFT code projects the states on free atoms' orbitals, made orthogonal by Löwdin's method, and our own script averages over energy, so counts and shares are approximate.", "A shell's centre is the mean energy of the middle 80% of its filled states, over all its element's atoms, and its marks are the means around their 10% and 90% points. Its count includes its share of the bonds, so a formally empty shell has one too.", "Energies are from the Fermi level, and states are counted down to −12 eV, or −17 for Tm 5d, Ge 4s and Ge 4p. A shell may have gaps between its marks, so its centre is a mean and needn't be a level. Weight in a distant band can pull a mark far out, and the centre too.", "Densities of states are of both spins, and are converged to about 5%, except beside narrow peaks and in dips. Those at the Fermi level are averaged over about 0.1 eV, so beside a steep edge they take in its tail.", "The rest of the states lies in shells that aren't named, such as most elements' outer s, or in no orbital, as between the atoms. Most metals' empty p shells aren't projected on, so their neighbours' counts and shares take in part of that weight.", "The d shell of Tm is wide enough to take in part of the neighbours' states, so its weight in the filled states and at the Fermi level can be too high.", "The remaining notes are on the crystal's structure and ground state.", "Tm is calculated as trivalent, with its 4f electrons held in the core, so their moment and levels are left out. Its PAW file is pslibrary's, regenerated with an added f projector that was set by agreement with VASP."], "values": {"filled_shells": {"Tm 5d": {"electrons_per_atom": 2.0, "centre_eV": -3.06, "lower_mark_eV": -8.6, "upper_mark_eV": -0.4}, "Rh 4d": {"electrons_per_atom": 8.4, "centre_eV": -3.22, "lower_mark_eV": -5.4, "upper_mark_eV": -1.5}, "Ge 4s": {"electrons_per_atom": 1.3, "centre_eV": -9.84, "lower_mark_eV": -11.4, "upper_mark_eV": -4.9}, "Ge 4p": {"electrons_per_atom": 2.8, "centre_eV": -4.14, "lower_mark_eV": -6.8, "upper_mark_eV": -1.3}}, "states_at_the_fermi_level_per_eV_per_atom": 0.46, "mean_states_per_eV_per_atom_in_ranges_from_the_fermi_level": {"−1.5 to 0 eV": 0.43, "−0.3 to 0 eV": 0.36, "0 to 0.3 eV": 0.5, "0 to 1.5 eV": 0.5}, "shares_at_the_fermi_level_percent": {"Rh 4d": 42, "Tm 5d": 28, "Ge 4p": 21, "Ge 4s": 2, "the rest": 6}, "states_at_the_fermi_level_per_eV_per_atom_of_its_element": {"Tm 5d": 0.66, "Rh 4d": 0.49, "Ge 4s": 0.023, "Ge 4p": 0.25}}, "structure": {"cell": {"a": 4.087, "c": 10.222}, "sites": [["Tm", "2a", 0, 0, 0], ["Rh", "4d", 0, 0.5, 0.25], ["Ge", "4e", 0, 0, 0.3792]], "relaxed_in": "r²SCAN", "starting_structure": "a calculated one from the Materials Project"}, "ground_state": {"method": "r²SCAN", "program": "our DFT code", "energy_above_hull_meV_per_atom": 9, "magnetic_order_without_4f_moments": "none"}, "notes_on_the_results": {"notes": ["Within 1.5 eV of the Fermi level the density of states, per eV and atom and averaged over about 0.1 eV, is highest (0.74) at −1.40 eV. Within 1.5 eV of the Fermi level it is lowest (0.33) at the upper end of that range."]}, "run_times": {"this_property": ["Our DFT code, r²SCAN single point with density of states (5 atoms, 9×9×9 k-mesh, 17×17×17 k-mesh for the density of states): 35 s on 4 vCPUs (AMD EPYC)."]}}